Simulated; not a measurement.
{"molecule": "CH2(SiMe3)2", "what": "How bis(trimethylsilyl)methane ionises, takes up an electron and breaks into ions, in the gas", "formula": "C7H20Si2", "smiles": "C[Si](C)(C)C[Si](C)(C)C", "about": "Each species is calculated as one molecule in vacuum, in its lowest form found. Molecules are chosen to fill series, and some have never been made.", "series": ["The ions of carbosilanes, in the gas", "Ions by the loss of H from carbosilanes, in the gas", "Ions by the loss of CH3 from carbosilanes, in the gas"], "method": {"program": "PySCF 2.15.1, with density fitting. Our own code converges most of its orbitals, by direct minimisation, moves the atoms, and does some of its sums in a faster order.", "structures": "Relaxed in ωB97X-D3(BJ) and def2-TZVP (def2-SVP on C and H past 12 atoms), with core potentials beyond Kr, and with diffuse s and p functions for an anion. Differences of its forces gave the harmonic vibrations. Hirshfeld's charges and spins rest on spherical, spin-restricted Hartree–Fock atoms in their ground configurations, with fractional fillings.", "search": "A neutral's shapes, conformers and spins were searched with the learned potential OrbMol-v2, and then with DFT. Each ion was relaxed in its likely spins, first in def2-SVP, from the neutral's structure, from forms that the potential proposed and, with up to 8 atoms, from stretched and bent ones. It's the lowest form that any start reached, even if its bonds changed. Other isomers weren't searched for, and may lie lower.", "energies": "Differences of single points on those structures, with all electrons and scalar relativity (X2C), in x2c-TZVPPall with diffuse s, p and d functions (on H, x2c-TZVPall with a diffuse s). Each electronic state is the lowest found in ωB97X-D3(BJ), and the other methods start from it. Open shells are unrestricted, and so is a singlet where that was found to lower it. The main method is ωB97M-V, whose VV10 term is added after convergence, and B2GP-PLYP is a double hybrid. Each species has the spin that is lowest in ωB97M-V, unless all three other functionals put another lower. PBE0, and r²SCAN more so, tend to spread a hole or an extra electron too widely, which makes such ions too stable. An anion counts only if it holds its electron, in ωB97M-V and at its own structure, since the energy of one that doesn't depends on the basis.", "CCSD(T)": "On BHandHLYP's determinant of the same state, in x2c-QZVPPall with diffuse s to f functions (on H, x2c-TZVPPall with diffuse s and p). The empty orbitals are cut to the natural ones with fillings over about 10⁻⁴, and MP2 adds the rest. The valence is correlated, with the outer core of groups 1 to 12 and the filled d shell of groups 13 and 14. It isn't extrapolated to a complete basis.", "shared_terms": "Every method's value includes the same spin–orbit shift, from two-component X2C with Boettger's screening, in a split-valence basis, with 30% exact and 70% non-collinear Slater exchange, whose spin part is scaled where a transition metal's spin would otherwise change. In tests that scaling itself lowered a state by up to 0.14 eV (2% of an ionisation energy), and which states had it isn't recorded. The shift can also miss much of a degenerate level's lowering, which matters most in small radicals of heavy metals. Adiabatic values and thresholds are for 0 K, with the same unscaled zero-point energies. Vertical ones have none. An affinity is positive where the anion lies below the neutral.", "neutrals_whose_search_was_refined_in_PBE0-D3(BJ)_in_dft": ["CH2(SiMe3)2", "CH2SiMe3", "SiMe3", "CH3"]}, "checks_against_measurements": ["On 58 measured vertical ionisation energies of main-group molecules (all closed-shell, and mostly halides, hydrides and organics), ωB97M-V is off by a mean of 0.14 eV (1.3%), which passes the limit of 3% that was set beforehand, as do its trends. Its mean signed error is -0.7%, and its largest is 0.64 eV. Its differences between related molecules are 8% off, and 123 of the 123 that are clearly not zero have the right sign. The other methods' mean errors are PBE0-D3(BJ) 2.6% on 58, r²SCAN-D4 3.9% on 58, B2GP-PLYP-D3(BJ) 1.5% on 58, CCSD(T) 0.8% on 57.", "On 34 measured adiabatic ionisation energies of main-group molecules (mostly small hydrides, halides and alkyls, and none of Ga, In, Sn or Zn), ωB97M-V is off by a mean of 0.16 eV (1.6%), which passes the limit of 3% that was set beforehand, as do its trends. Its mean signed error is -1.5%, and its largest is 0.49 eV. Its differences between related molecules are 6% off, and 62 of the 63 that are clearly not zero have the right sign. The other methods' mean errors are PBE0-D3(BJ) 2.0% on 52, r²SCAN-D4 2.6% on 52, B2GP-PLYP-D3(BJ) 1.4% on 52, CCSD(T) 0.7% on 52. Cases that ωB97M-V was probably fitted to don't count for it.", "On 16 measured thresholds of dissociative ionisation (of halomethanes, three hydrides and three carbonyls), ωB97M-V is off by a mean of 0.25 eV (2.1%), which passes the limit of 3% that was set beforehand, as do its trends. It had no case like this one, so this counts as unchecked.", "Vertical affinities and the other thresholds have no check of their own."], "check_of_the_search": "120 of these molecules, of up to 25 atoms, were drawn at random and calculated again from other starts, with twice the search. Of 63 main-group ones, 59 kept their ionisation energies and adiabatic affinity within 0.05 eV (about 0.5% of an ionisation energy), and in 1 a value changed by over 0.2 eV or only one search found the ion. Of 57 with a transition metal, 54 kept their ionisation energies and adiabatic affinity within 0.05 eV (about 0.5% of an ionisation energy), and in none a value changed by over 0.2 eV or only one search found the ion.", "check_in_a_second_code": "Psi4 1.11 repeated ωB97M-V's single points for 56 small molecules drawn at random, from its own first guess and with no search for the electronic state. Of 99 adiabatic ionisation energies and affinities, 88 agree within 0.02 eV (about 0.2% of an ionisation energy, or 1% of an affinity), and 9 differ by over 0.1 eV. In 8 of those Psi4's total energies are the higher, as they would be if it stopped in a higher state. The median difference is 0.3 meV. ", "ionisation": {"vertical_ionisation_energy": {"eV": {"ωB97M-V": 9.63, "PBE0-D3(BJ)": 9.27, "r²SCAN-D4": 9.02, "B2GP-PLYP-D3(BJ)": 9.58, "CCSD(T)": 9.75}, "agreement": "They agree on its sign, and span 0.73 eV (8% of ωB97M-V's).", "of_which_eV": {"spin–orbit": 0.0}}, "adiabatic_ionisation_energy": {"eV": {"ωB97M-V": 8.73, "PBE0-D3(BJ)": 8.49, "r²SCAN-D4": 8.35, "B2GP-PLYP-D3(BJ)": 8.7, "CCSD(T)": 8.85}, "agreement": "They agree on its sign, and span 0.50 eV (6% of ωB97M-V's).", "of_which_eV": {"zero-point": -0.04, "spin–orbit": 0.0}}, "the_ion's_relaxation_from_the_neutral's_structure_in_ωB97M-V_eV": -0.86, "the_orbital_that_is_emptied_in_ωB97M-V": {"percent_on": {"C 2p": 72, "Si 3p": 18, "H 1s": 6}, "rms_radius_Å": 2.3, "without_that_electron_it_is_a": "doublet"}}, "attachment": {"notes": ["At the neutral's structure, CH2(SiMe3)2⁻ isn't bound in these calculations, so no vertical affinity is given.", "No form of CH2(SiMe3)2⁻ was found that holds its electron and lies less than 1 eV above CH2(SiMe3)2, in ωB97X-D3(BJ) and without zero-point energy."]}, "breaking": {"a_threshold_is": "The least energy that an electron has to bring, for two parts at rest in their lowest forms. An ion can appear later than that, since no barrier or rate of breaking is calculated, and attachment happens only at the molecule's resonances, which aren't calculated either. A negative threshold means that the step gives out energy. To break a bond into neutrals or an ion pair, an electron usually has to excite the molecule first, which can take several eV more than the energy given. Only the breaks that are listed were calculated, and another, such as one within a ligand or the loss of H2 or HX, may need less.", "breaks": [{"parts": [{"species": "CH2SiMe3", "name": "trimethylsilylmethyl radical", "spins": {"CH2SiMe3": "doublet", "CH2SiMe3⁺": "singlet", "CH2SiMe3⁻": "singlet"}, "in_ωB97M-V_eV": {"adiabatic ionisation energy, to CH2SiMe3⁺ (rearranged)": 6.34, "adiabatic electron affinity": 0.87}, "notes": ["CH2SiMe3⁺ has 1 new C–C contact at a bonding distance (1.57 Å).", "In the search's def2-SVP, the lowest form with the neutral's bonds is a triplet 3.3 eV higher, which may not be a minimum."]}, {"species": "SiMe3", "name": "trimethylsilyl radical", "spins": {"SiMe3": "doublet", "SiMe3⁺": "singlet", "SiMe3⁻": "singlet"}, "in_ωB97M-V_eV": {"adiabatic ionisation energy": 6.05, "adiabatic electron affinity": 0.92}}], "thresholds": [{"bond dissociation energy at 0 K": "CH2(SiMe3)2 → CH2SiMe3 + SiMe3", "eV": {"ωB97M-V": 4.03, "PBE0-D3(BJ)": 3.79, "r²SCAN-D4": 3.61, "B2GP-PLYP-D3(BJ)": 3.89, "CCSD(T)": 3.96}, "agreement": "They agree on its sign, and span 0.42 eV (10% of ωB97M-V's).", "of_which_eV": {"zero-point": -0.18, "spin–orbit": 0.0}}, {"dissociative ionisation": "e⁻ + CH2(SiMe3)2 → CH2SiMe3⁺ (rearranged) + SiMe3 + 2 e⁻", "eV": {"ωB97M-V": 10.38, "PBE0-D3(BJ)": 10.18, "r²SCAN-D4": 10.17, "B2GP-PLYP-D3(BJ)": 10.35, "CCSD(T)": 10.48}, "agreement": "They agree on its sign, and span 0.31 eV (3% of ωB97M-V's).", "of_which_eV": {"zero-point": -0.04, "spin–orbit": 0.0}, "dissociation_energy_of_CH2(SiMe3)2⁺_into_these_in_ωB97M-V_eV": 1.65}, {"dissociative ionisation": "e⁻ + CH2(SiMe3)2 → CH2SiMe3 + SiMe3⁺ + 2 e⁻", "eV": {"ωB97M-V": 10.08, "PBE0-D3(BJ)": 10.03, "r²SCAN-D4": 9.9, "B2GP-PLYP-D3(BJ)": 10.05, "CCSD(T)": 10.21}, "agreement": "They agree on its sign, and span 0.31 eV (3% of ωB97M-V's).", "of_which_eV": {"zero-point": -0.2, "spin–orbit": 0.0}, "dissociation_energy_of_CH2(SiMe3)2⁺_into_these_in_ωB97M-V_eV": 1.35}, {"dissociative attachment": "e⁻ + CH2(SiMe3)2 → CH2SiMe3⁻ + SiMe3", "eV": {"ωB97M-V": 3.16, "PBE0-D3(BJ)": 3.07, "r²SCAN-D4": 2.92, "B2GP-PLYP-D3(BJ)": 3.1, "CCSD(T)": 3.05}, "agreement": "They agree on its sign, and span 0.24 eV (8% of ωB97M-V's).", "of_which_eV": {"zero-point": -0.23, "spin–orbit": 0.0}}, {"dissociative attachment": "e⁻ + CH2(SiMe3)2 → CH2SiMe3 + SiMe3⁻", "eV": {"ωB97M-V": 3.11, "PBE0-D3(BJ)": 3.07, "r²SCAN-D4": 2.92, "B2GP-PLYP-D3(BJ)": 3.11, "CCSD(T)": 3.04}, "agreement": "They agree on its sign, and span 0.19 eV (6% of ωB97M-V's).", "of_which_eV": {"zero-point": -0.24, "spin–orbit": 0.0}}, {"ion pair": "e⁻ + CH2(SiMe3)2 → CH2SiMe3⁻ + SiMe3⁺ + e⁻", "eV": {"ωB97M-V": 9.21, "PBE0-D3(BJ)": 9.3, "r²SCAN-D4": 9.22, "B2GP-PLYP-D3(BJ)": 9.27, "CCSD(T)": 9.3}, "agreement": "They agree on its sign, and span 0.09 eV (1% of ωB97M-V's).", "of_which_eV": {"zero-point": -0.25, "spin–orbit": 0.0}}]}, {"parts": [{"species": "(CH3)3SiCHSi(CH3)3", "spins": {"(CH3)3SiCHSi(CH3)3": "doublet", "(CH3)3SiCHSi(CH3)3⁺": "singlet", "(CH3)3SiCHSi(CH3)3⁻": "singlet"}, "in_ωB97M-V_eV": {"adiabatic ionisation energy, to (CH3)3SiCHSi(CH3)3⁺ (rearranged)": 5.96, "adiabatic electron affinity": 1.53}, "notes": ["(CH3)3SiCHSi(CH3)3⁺ has 1 stretched or broken Si–C bond (2.92 Å), 1 new Si–Si contact at a bonding distance (2.54 Å), 1 new Si–C contact at a bonding distance (2.10 Å) and 1 new C–C contact at a bonding distance (1.54 Å).", "In the search's def2-SVP, the lowest form with the neutral's bonds is a triplet 3.1 eV higher, which may not be a minimum."]}, {"species": "H", "name": "hydrogen atom", "spins": {"H": "doublet", "H⁺": "singlet", "H⁻": "singlet"}, "in_ωB97M-V_eV": {"adiabatic ionisation energy": 13.45, "adiabatic electron affinity": 0.76}}], "thresholds": [{"bond dissociation energy at 0 K": "CH2(SiMe3)2 → (CH3)3SiCHSi(CH3)3 + H", "eV": {"ωB97M-V": 4.2, "PBE0-D3(BJ)": 4.04, "r²SCAN-D4": 3.97, "B2GP-PLYP-D3(BJ)": 4.1, "CCSD(T)": 4.18}, "agreement": "They agree on its sign, and span 0.23 eV (5% of ωB97M-V's).", "of_which_eV": {"zero-point": -0.35, "spin–orbit": 0.0}}, {"dissociative ionisation": "e⁻ + CH2(SiMe3)2 → (CH3)3SiCHSi(CH3)3⁺ (rearranged) + H + 2 e⁻", "eV": {"ωB97M-V": 10.16, "PBE0-D3(BJ)": 9.98, "r²SCAN-D4": 10.12, "B2GP-PLYP-D3(BJ)": 10.18, "CCSD(T)": 10.35}, "agreement": "They agree on its sign, and span 0.37 eV (4% of ωB97M-V's).", "of_which_eV": {"zero-point": -0.21, "spin–orbit": 0.0}, "dissociation_energy_of_CH2(SiMe3)2⁺_into_these_in_ωB97M-V_eV": 1.43}, {"dissociative ionisation": "e⁻ + CH2(SiMe3)2 → (CH3)3SiCHSi(CH3)3 + H⁺ + 2 e⁻", "eV": {"ωB97M-V": 17.65, "PBE0-D3(BJ)": 17.68, "r²SCAN-D4": 17.58, "B2GP-PLYP-D3(BJ)": 17.68, "CCSD(T)": 17.79}, "agreement": "They agree on its sign, and span 0.21 eV (1% of ωB97M-V's).", "of_which_eV": {"zero-point": -0.35, "spin–orbit": 0.0}, "dissociation_energy_of_CH2(SiMe3)2⁺_into_these_in_ωB97M-V_eV": 8.92}, {"dissociative attachment": "e⁻ + CH2(SiMe3)2 → (CH3)3SiCHSi(CH3)3⁻ + H", "eV": {"ωB97M-V": 2.66, "PBE0-D3(BJ)": 2.67, "r²SCAN-D4": 2.62, "B2GP-PLYP-D3(BJ)": 2.63, "CCSD(T)": 2.58}, "agreement": "They agree on its sign, and span 0.09 eV (3% of ωB97M-V's).", "of_which_eV": {"zero-point": -0.42, "spin–orbit": 0.0}}, {"dissociative attachment": "e⁻ + CH2(SiMe3)2 → (CH3)3SiCHSi(CH3)3 + H⁻", "eV": {"ωB97M-V": 3.43, "PBE0-D3(BJ)": 3.46, "r²SCAN-D4": 3.3, "B2GP-PLYP-D3(BJ)": 3.59, "CCSD(T)": 3.46}, "agreement": "They agree on its sign, and span 0.29 eV (8% of ωB97M-V's).", "of_which_eV": {"zero-point": -0.35, "spin–orbit": 0.0}}, {"ion pair": "e⁻ + CH2(SiMe3)2 → (CH3)3SiCHSi(CH3)3⁺ (rearranged) + H⁻ + e⁻", "eV": {"ωB97M-V": 9.4, "PBE0-D3(BJ)": 9.4, "r²SCAN-D4": 9.44, "B2GP-PLYP-D3(BJ)": 9.67, "CCSD(T)": 9.63}, "agreement": "They agree on its sign, and span 0.27 eV (3% of ωB97M-V's).", "of_which_eV": {"zero-point": -0.21, "spin–orbit": 0.0}}]}, {"parts": [{"species": "(CH3)2SiCH2Si(CH3)3", "spins": {"(CH3)2SiCH2Si(CH3)3": "doublet", "(CH3)2SiCH2Si(CH3)3⁺": "singlet", "(CH3)2SiCH2Si(CH3)3⁻": "singlet"}, "in_ωB97M-V_eV": {"adiabatic ionisation energy, to (CH3)2SiCH2Si(CH3)3⁺ (rearranged)": 5.54, "adiabatic electron affinity": 1.1}, "notes": ["(CH3)2SiCH2Si(CH3)3⁺ has 1 new Si–Si contact at a bonding distance (2.54 Å) and 1 new Si–C contact at a bonding distance (2.10 Å).", "In the search's def2-SVP, the lowest form with the neutral's bonds is a singlet 0.1 eV higher, which may not be a minimum."]}, {"species": "CH3", "name": "methyl radical", "spins": {"CH3": "doublet", "CH3⁺": "singlet", "CH3⁻": "singlet"}, "in_ωB97M-V_eV": {"adiabatic ionisation energy": 9.74, "adiabatic electron affinity": 0.05}}], "thresholds": [{"bond dissociation energy at 0 K": "CH2(SiMe3)2 → (CH3)2SiCH2Si(CH3)3 + CH3", "eV": {"ωB97M-V": 4.01, "PBE0-D3(BJ)": 3.76, "r²SCAN-D4": 3.59, "B2GP-PLYP-D3(BJ)": 3.83, "CCSD(T)": 3.92}, "agreement": "They agree on its sign, and span 0.42 eV (10% of ωB97M-V's).", "of_which_eV": {"zero-point": -0.21, "spin–orbit": 0.0}}, {"dissociative ionisation": "e⁻ + CH2(SiMe3)2 → (CH3)2SiCH2Si(CH3)3⁺ (rearranged) + CH3 + 2 e⁻", "eV": {"ωB97M-V": 9.55, "PBE0-D3(BJ)": 9.42, "r²SCAN-D4": 9.33, "B2GP-PLYP-D3(BJ)": 9.56, "CCSD(T)": 9.71}, "agreement": "They agree on its sign, and span 0.38 eV (4% of ωB97M-V's).", "of_which_eV": {"zero-point": -0.18, "spin–orbit": 0.0}, "dissociation_energy_of_CH2(SiMe3)2⁺_into_these_in_ωB97M-V_eV": 0.83}, {"dissociative ionisation": "e⁻ + CH2(SiMe3)2 → (CH3)2SiCH2Si(CH3)3 + CH3⁺ + 2 e⁻", "eV": {"ωB97M-V": 13.75, "PBE0-D3(BJ)": 13.75, "r²SCAN-D4": 13.75, "B2GP-PLYP-D3(BJ)": 13.6, "CCSD(T)": 13.73}, "agreement": "They agree on its sign, and span 0.15 eV (1% of ωB97M-V's).", "of_which_eV": {"zero-point": -0.17, "spin–orbit": 0.0}, "dissociation_energy_of_CH2(SiMe3)2⁺_into_these_in_ωB97M-V_eV": 5.02}, {"dissociative attachment": "e⁻ + CH2(SiMe3)2 → (CH3)2SiCH2Si(CH3)3⁻ + CH3", "eV": {"ωB97M-V": 2.91, "PBE0-D3(BJ)": 2.89, "r²SCAN-D4": 2.74, "B2GP-PLYP-D3(BJ)": 2.89, "CCSD(T)": 2.82}, "agreement": "They agree on its sign, and span 0.17 eV (6% of ωB97M-V's).", "of_which_eV": {"zero-point": -0.29, "spin–orbit": 0.0}}, {"dissociative attachment": "e⁻ + CH2(SiMe3)2 → (CH3)2SiCH2Si(CH3)3 + CH3⁻", "eV": {"ωB97M-V": 3.96, "PBE0-D3(BJ)": 3.83, "r²SCAN-D4": 3.72, "B2GP-PLYP-D3(BJ)": 3.87, "CCSD(T)": 3.87}, "agreement": "They agree on its sign, and span 0.24 eV (6% of ωB97M-V's).", "of_which_eV": {"zero-point": -0.24, "spin–orbit": 0.0}}, {"ion pair": "e⁻ + CH2(SiMe3)2 → (CH3)2SiCH2Si(CH3)3⁺ (rearranged) + CH3⁻ + e⁻", "eV": {"ωB97M-V": 9.5, "PBE0-D3(BJ)": 9.49, "r²SCAN-D4": 9.46, "B2GP-PLYP-D3(BJ)": 9.61, "CCSD(T)": 9.66}, "agreement": "They agree on its sign, and span 0.20 eV (2% of ωB97M-V's).", "of_which_eV": {"zero-point": -0.21, "spin–orbit": 0.0}}]}, {"parts": [{"species": "(CH3)3SiCH2Si(CH2)(CH3)2", "spins": {"(CH3)3SiCH2Si(CH2)(CH3)2": "doublet", "(CH3)3SiCH2Si(CH2)(CH3)2⁺": "singlet", "(CH3)3SiCH2Si(CH2)(CH3)2⁻": "singlet"}, "in_ωB97M-V_eV": {"adiabatic ionisation energy, to (CH3)3SiCH2Si(CH2)(CH3)2⁺ (rearranged)": 5.76, "adiabatic electron affinity": 1.08}, "notes": ["(CH3)3SiCH2Si(CH2)(CH3)2⁺ has 1 stretched or broken Si–C bond (2.95 Å) and 1 new C–C contact at a bonding distance (1.53 Å).", "In the search's def2-SVP, the lowest form with the neutral's bonds is a triplet 3.2 eV higher, which may not be a minimum."]}, {"species": "H", "name": "hydrogen atom", "spins": {"H": "doublet", "H⁺": "singlet", "H⁻": "singlet"}, "in_ωB97M-V_eV": {"adiabatic ionisation energy": 13.45, "adiabatic electron affinity": 0.76}}], "thresholds": [{"bond dissociation energy at 0 K": "CH2(SiMe3)2 → (CH3)3SiCH2Si(CH2)(CH3)2 + H", "eV": {"ωB97M-V": 4.3, "PBE0-D3(BJ)": 4.16, "r²SCAN-D4": 4.09, "B2GP-PLYP-D3(BJ)": 4.21, "CCSD(T)": 4.3}, "agreement": "They agree on its sign, and span 0.21 eV (5% of ωB97M-V's).", "of_which_eV": {"zero-point": -0.38, "spin–orbit": 0.0}}, {"dissociative ionisation": "e⁻ + CH2(SiMe3)2 → (CH3)3SiCH2Si(CH2)(CH3)2⁺ (rearranged) + H + 2 e⁻", "eV": {"ωB97M-V": 10.06, "PBE0-D3(BJ)": 9.91, "r²SCAN-D4": 10.01, "B2GP-PLYP-D3(BJ)": 10.03, "CCSD(T)": 10.22}, "agreement": "They agree on its sign, and span 0.31 eV (3% of ωB97M-V's).", "of_which_eV": {"zero-point": -0.23, "spin–orbit": 0.0}, "dissociation_energy_of_CH2(SiMe3)2⁺_into_these_in_ωB97M-V_eV": 1.33}, {"dissociative ionisation": "e⁻ + CH2(SiMe3)2 → (CH3)3SiCH2Si(CH2)(CH3)2 + H⁺ + 2 e⁻", "eV": {"ωB97M-V": 17.75, "PBE0-D3(BJ)": 17.8, "r²SCAN-D4": 17.7, "B2GP-PLYP-D3(BJ)": 17.79, "CCSD(T)": 17.9}, "agreement": "They agree on its sign, and span 0.20 eV (1% of ωB97M-V's).", "of_which_eV": {"zero-point": -0.38, "spin–orbit": 0.0}, "dissociation_energy_of_CH2(SiMe3)2⁺_into_these_in_ωB97M-V_eV": 9.02}, {"dissociative attachment": "e⁻ + CH2(SiMe3)2 → (CH3)3SiCH2Si(CH2)(CH3)2⁻ + H", "eV": {"ωB97M-V": 3.22, "PBE0-D3(BJ)": 3.24, "r²SCAN-D4": 3.2, "B2GP-PLYP-D3(BJ)": 3.23, "CCSD(T)": 3.17}, "agreement": "They agree on its sign, and span 0.07 eV (2% of ωB97M-V's).", "of_which_eV": {"zero-point": -0.44, "spin–orbit": 0.0}}, {"dissociative attachment": "e⁻ + CH2(SiMe3)2 → (CH3)3SiCH2Si(CH2)(CH3)2 + H⁻", "eV": {"ωB97M-V": 3.54, "PBE0-D3(BJ)": 3.58, "r²SCAN-D4": 3.41, "B2GP-PLYP-D3(BJ)": 3.7, "CCSD(T)": 3.57}, "agreement": "They agree on its sign, and span 0.29 eV (8% of ωB97M-V's).", "of_which_eV": {"zero-point": -0.38, "spin–orbit": 0.0}}, {"ion pair": "e⁻ + CH2(SiMe3)2 → (CH3)3SiCH2Si(CH2)(CH3)2⁺ (rearranged) + H⁻ + e⁻", "eV": {"ωB97M-V": 9.29, "PBE0-D3(BJ)": 9.33, "r²SCAN-D4": 9.33, "B2GP-PLYP-D3(BJ)": 9.52, "CCSD(T)": 9.5}, "agreement": "They agree on its sign, and span 0.23 eV (2% of ωB97M-V's).", "of_which_eV": {"zero-point": -0.23, "spin–orbit": 0.0}}]}], "notes": ["In ωB97M-V the lowest dissociative ionisation here is e⁻ + CH2(SiMe3)2 → (CH3)2SiCH2Si(CH3)3⁺ (rearranged) + CH3 + 2 e⁻, at 9.55 eV. It's the lowest in the other methods too.", "Of the thresholds given, the lowest whose ion keeps its own bonds is e⁻ + CH2(SiMe3)2 → CH2SiMe3 + SiMe3⁺ + 2 e⁻, at 10.08 eV.", "In ωB97M-V the lowest dissociative attachment here is e⁻ + CH2(SiMe3)2 → (CH3)3SiCHSi(CH3)3⁻ + H, at 2.66 eV. It's the lowest in the other methods too."]}, "structures": [{"species": "CH2(SiMe3)2", "spin": "singlet", "in_ωB97X-D3(BJ)": {"parts": [{"part": "CH3", "count": 1, "distances_Å": {"C–H": [1.102, 1.102, 1.102]}, "Hirshfeld_charge_e": -0.1}, {"part": "Si", "count": 2, "distances_Å": {"C–Si": 1.877}, "Hirshfeld_charge_e": 0.39}, {"part": "CH3", "count": 5, "distances_Å": {"Si–C": 1.875, "C–H": [1.1, 1.102, 1.102]}, "Hirshfeld_charge_e": -0.1}, {"part": "CH2", "count": 1, "distances_Å": {"Si–C": 1.872, "C–H": [1.105, 1.105]}, "Hirshfeld_charge_e": -0.19}], "zero_point_energy_eV": 6.835, "atoms_Å": "C 0.000 0.000 0.000; Si 0.648 1.403 -1.065; C 1.648 0.669 -2.471; C -0.819 2.336 -1.770; C 1.733 2.510 -0.016; Si 2.166 4.219 -0.642; C 3.614 4.882 0.351; C 0.709 5.377 -0.413; C 2.655 4.191 -2.453; H -0.619 -0.696 -0.588; H 0.829 -0.576 0.441; H -0.618 0.384 0.828; H 2.515 0.108 -2.085; H 1.032 -0.032 -3.059; H 2.025 1.442 -3.157; H -1.413 2.810 -0.972; H -1.482 1.646 -2.318; H -0.505 3.125 -2.472; H 2.672 1.960 0.173; H 1.249 2.638 0.969; H 3.374 4.914 1.426; H 3.882 5.903 0.035; H 4.505 4.245 0.225; H 0.403 5.418 0.645; H 0.975 6.400 -0.724; H -0.164 5.062 -1.004; H 2.980 5.194 -2.776; H 3.490 3.495 -2.632; H 1.817 3.888 -3.100"}}, {"species": "CH2(SiMe3)2⁺", "spin": "doublet", "⟨S²⟩_in_ωB97M-V": 0.75, "starts_relaxed": {"by the learned potential": 54, "by DFT": 2}, "in_ωB97X-D3(BJ)": {"parts": [{"part": "CH3", "count": 1, "distances_Å": {"C–H": [1.099, 1.1, 1.104]}, "Hirshfeld_charge_e": 0.0, "Hirshfeld_spin": 0.0}, {"part": "Si", "count": 1, "distances_Å": {"C–Si": 1.848}, "Hirshfeld_charge_e": 0.44, "Hirshfeld_spin": 0.11}, {"part": "CH3", "count": 2, "distances_Å": {"Si–C": 1.879, "C–H": [1.098, 1.099, 1.106]}, "Hirshfeld_charge_e": 0.04, "Hirshfeld_spin": 0.14}, {"part": "CH3", "count": 3, "distances_Å": {"Si–C": 1.848, "C–H": [1.098, 1.101, 1.103]}, "Hirshfeld_charge_e": -0.01, "Hirshfeld_spin": 0.01}, {"part": "CH2", "count": 1, "distances_Å": {"Si–C": 1.97, "C–H": [1.098, 1.098]}, "Hirshfeld_charge_e": 0.05, "Hirshfeld_spin": 0.48}, {"part": "Si", "count": 1, "distances_Å": {"C–Si": 1.974}, "Hirshfeld_charge_e": 0.44, "Hirshfeld_spin": 0.11}], "zero_point_energy_eV": 6.794, "atoms_Å": "C 0.000 0.000 0.000; Si 1.733 -0.633 -0.112; C 1.854 -2.417 0.466; C 2.542 -0.376 -1.753; C 2.928 0.008 1.318; Si 2.588 1.951 1.373; C 2.588 2.772 -0.283; C 4.175 2.297 2.315; C 1.083 2.279 2.395; H -0.615 -0.609 -0.685; H -0.421 -0.115 1.010; H -0.108 1.046 -0.318; H 1.392 -2.575 1.450; H 1.274 -2.981 -0.289; H 2.883 -2.800 0.469; H 2.415 0.640 -2.149; H 2.072 -1.068 -2.472; H 3.616 -0.615 -1.724; H 3.951 -0.269 1.030; H 2.697 -0.383 2.319; H 3.467 2.497 -0.883; H 2.635 3.860 -0.108; H 1.677 2.581 -0.869; H 5.074 2.084 1.720; H 4.137 3.384 2.516; H 4.229 1.768 3.276; H 1.126 3.330 2.730; H 0.143 2.151 1.842; H 1.054 1.649 3.297"}}], "run_times": ["ωB97X-D3(BJ) relaxations of a neutral species, with its vibrations, and its single points in four functionals and with spin–orbit coupling, and its ions at that structure, its Hartree–Fock orbitals and its dipole in small fields, in PySCF (29 atoms): 643 s on 16 vCPUs (AMD EPYC).", "CCSD(T) in a quadruple-zeta basis, in PySCF, 15 runs (25 to 29 atoms): 770 to 9,109 s each on 32 vCPUs (AMD EPYC, Intel Xeon).", "CCSD(T) in a quadruple-zeta basis, in PySCF, with no result as it ran out of memory, 6 runs: 254 to 4,972 s each on 32 vCPUs (AMD EPYC, Intel Xeon).", "CCSD(T) in a quadruple-zeta basis, in PySCF, 6 runs (28 to 29 atoms): 12,652 to 20,355 s each on 60 vCPUs (AMD EPYC, Intel Xeon).", "search over the ions' shapes, conformers and spins, with the learned potential OrbMol-v2, 7 runs (4 to 29 atoms): 24 to 424 s each on 4 vCPUs (AMD EPYC, Intel Xeon).", "ωB97X-D3(BJ) relaxations of a cation, with its vibrations, and its single points in four functionals and with spin–orbit coupling, in PySCF (29 atoms): 851 s on 16 vCPUs (AMD EPYC).", "ωB97X-D3(BJ) relaxations of an anion, in PySCF (29 atoms): 277 s on 16 vCPUs (AMD EPYC).", "ωB97X-D3(BJ) relaxations of a neutral species, with its vibrations, and its single points in four functionals and with spin–orbit coupling, and its ions at that structure, its Hartree–Fock orbitals and its dipole in small fields, in PySCF, 4 runs (1 to 16 atoms): 6 to 554 s each on 4 vCPUs (AMD EPYC).", "CCSD(T) in a quadruple-zeta basis, in PySCF, 9 runs (13 to 16 atoms): 74 to 1,027 s each on 8 vCPUs (AMD EPYC).", "ωB97X-D3(BJ) relaxations of a cation, with its vibrations, and its single points in four functionals and with spin–orbit coupling, in PySCF, 4 runs (1 to 16 atoms): 4 to 378 s each on 4 vCPUs (AMD EPYC).", "ωB97X-D3(BJ) relaxations of an anion, with its vibrations, and its single points in four functionals and with spin–orbit coupling, in PySCF, 4 runs (1 to 16 atoms): 4 to 624 s each on 4 vCPUs (AMD EPYC).", "search over shapes, conformers and spins, with the learned potential OrbMol-v2, 3 runs (25 to 28 atoms): 65 to 77 s each on 4 vCPUs (AMD EPYC).", "ωB97X-D3(BJ) relaxations of a neutral species, with its vibrations, and its single points in four functionals and with spin–orbit coupling, and its ions at that structure, its Hartree–Fock orbitals and its dipole in small fields, in PySCF, 3 runs (25 to 28 atoms): 2,095 to 2,820 s each on 8 vCPUs (AMD EPYC, Intel Xeon).", "ωB97X-D3(BJ) relaxations of a cation, with its vibrations, and its single points in four functionals and with spin–orbit coupling, in PySCF, 3 runs (25 to 28 atoms): 1,503 to 2,384 s each on 8 vCPUs (AMD EPYC).", "ωB97X-D3(BJ) relaxations of an anion, with its vibrations, and its single points in four functionals and with spin–orbit coupling, in PySCF, 3 runs (25 to 28 atoms): 1,280 to 2,702 s each on 8 vCPUs (AMD EPYC).", "CCSD(T) in a quadruple-zeta basis, in PySCF, 6 runs (1 to 4 atoms): 4 to 14 s each on 4 vCPUs (AMD EPYC)."]}